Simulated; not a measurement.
{"material": "amorphous Zr₅₆Hf₄₄ oxide", "family": "amorphous high-κ oxides", "design": {"base": "Hf", "second": "Zr", "second_percent": 56, "third": null, "third_percent": 0, "fourth": null, "fourth_percent": 0, "nitrogen": 0}, "nominal_atomic_percent": {"Hf": 14.67, "O": 66.67, "Zr": 18.67}, "method": "One cell of this glass, which learned potentials quenched from the melt and DFT then relaxed. One cell's values scatter about the glass's. Springs kept the hot anions from pairing. So fast a quench leaves more disorder than a real glass has, and the composition may really crystallise or unmix. VASP then calculated the cells in r²SCAN+rVV10 at one k-point, without spin. A cell counts as relaxed if no force is over 0.15 eV/Å. A learned potential proposes how the ions follow a strain or a field, and directions in which it slides are pinned. That can leave one cell's modulus a fifth too high. The moduli are Voigt's averages, an upper bound. Neighbours are counted within 1.32 times the cation's usual distance to its three nearest anions, and their means are over the cations. The mean bond length averages each kind of bond's median. The formation energy is from the elements' crystals and molecules, whose runs had their own cutoff and k-meshes, with no correction. The electrons' responses are plain r²SCAN's. The spectrum is of independent electrons on a finer mesh, with the empty bands raised by HSE06's shift. Tauc's line is fitted where α is 30,000 to 200,000 per cm, and no gap is given where it ends well below the cells' lowest transitions. The index is at 633 nm, from ε∞ in a finite field, with that spectrum's dispersion.", "check_against_measurements": {"summary": "Against measurements on dense films and bulk glasses of oxides and oxynitrides, this method's mean error, and its root-mean-square error in a change, were: density 1% low and 5% (45 cases); Young's modulus 18% low and 21% (29 cases); index 1% high and 3% (34 cases); dielectric constant κ 3% low and 37% (76 cases); Tauc gap 13% low and 23% (31 cases, and 1 with no value). Over amorphous materials of all sorts, they were 1% high and 2% for 50 bond lengths, and 1% high and 13% for 53 coordination numbers. No formation energy or thermal conductivity was compared.", "properties": {"density": {"bar": "met", "least_change_taken_as_resolved": "12%"}, "Young's modulus": {"bar": "missed, with an error in a change of 21% (23% among films), against a bar of 11% and 64% for predicting no change", "least_change_taken_as_resolved": "26%"}, "refractive index": {"bar": "missed, with an error in a change of 4.1% among films, against a bar of 3.5% and 19% for predicting no change", "least_change_taken_as_resolved": "7%"}, "dielectric constant κ": {"bar": "missed, with an error in a change of 37% (45% among films), against a bar of 15% and 90% for predicting no change", "least_change_taken_as_resolved": "57%"}, "Tauc gap": {"bar": "missed, with an error in a change of 23%, against a bar of 9% and 39% for predicting no change", "least_change_taken_as_resolved": "26%"}, "mean bond length": {"bar": "missed, with an error in a change of 2.7% among films, against a bar of 2% and 22% for predicting no change", "least_change_taken_as_resolved": "4%"}, "mean coordination number": {"bar": "missed, with an error in a change of 13% (15% among films), against a bar of 10% and 69% for predicting no change", "least_change_taken_as_resolved": "17%"}}}, "known_limit": "In the comparison with measurements, five of nine films with much La or Zr had a calculated κ of 1.6 to 1.8 times the measured one, though two of LaLuO₃ had a third too little. So a rise in κ that comes from adding either may not be real.", "atoms_in_the_cell": {"Hf": 15, "O": 68, "Zr": 19}, "density_g_per_cm3": 7.427, "youngs_modulus_gpa": 170.316, "mean_coordination": 6.618, "mean_bond_length_angstrom": 2.131, "formation_energy_ev_per_atom": -3.703, "static_dielectric_constant": 22.181, "refractive_index": 2.182, "tauc_gap_ev": 5.117, "bulk_modulus_gpa": 160.663, "shear_modulus_gpa": 64.352, "electronic_dielectric_constant": 4.605, "hse06_gap_between_levels_at_gamma_ev": 4.704, "failures": [], "structure_from_the_learned_potential": {"cubic_cell_side_angstrom": 10.726, "positions_angstrom": {"Hf": [[7.593, 2.753, 0.93], [8.558, 10.474, 2.203], [3.263, 7.432, 8.035], [1.168, 5.321, 8.782], [2.415, 10.631, 0.599], [5.525, 1.556, 9.155], [0.617, 10.684, 4.148], [10.216, 1.915, 9.869], [9.163, 7.056, 7.319], [0.734, 9.607, 8.086], [6.486, 8.509, 4.018], [9.448, 7.476, 4.019], [5.229, 8.741, 0.472], [5.294, 0.941, 2.455], [6.225, 6.293, 6.425]], "O": [[3.533, 1.035, 9.885], [6.545, 9.817, 2.268], [6.556, 9.529, 5.768], [4.285, 3.373, 9.082], [6.444, 2.764, 7.487], [7.775, 7.29, 2.723], [9.398, 6.252, 0.49], [7.629, 1.287, 5.326], [7.3, 3.644, 4.508], [5.222, 6.616, 0.839], [4.761, 0.603, 4.548], [1.018, 3.916, 10.354], [3.891, 4.955, 3.117], [8.757, 0.887, 0.399], [5.916, 6.565, 4.433], [4.986, 0.312, 7.52], [1.758, 3.53, 7.895], [1.455, 4.163, 2.548], [9.873, 2.698, 7.987], [4.313, 10.351, 1.258], [9.477, 8.263, 9.136], [1.854, 1.569, 4.641], [3.023, 6.054, 9.659], [1.107, 6.302, 0.738], [10.464, 6.533, 5.637], [7.208, 7.581, 7.849], [10.065, 0.117, 9.008], [10.355, 3.624, 5.075], [0.252, 8.712, 3.702], [5.676, 2.016, 0.679], [1.064, 7.456, 8.629], [5.183, 4.474, 5.674], [9.931, 5.477, 8.427], [2.128, 6.69, 3.461], [7.862, 5.24, 6.991], [1.477, 0.708, 7.224], [1.137, 1.442, 0.145], [10.11, 0.947, 5.544], [8.526, 9.504, 4.032], [3.785, 4.361, 0.671], [2.285, 9.713, 5.001], [5.037, 2.79, 3.529], [7.366, 1.488, 2.599], [9.528, 9.189, 0.931], [2.34, 5.861, 7.057], [7.377, 2.321, 9.621], [7.759, 10.27, 7.912], [3.862, 2.281, 6.358], [9.21, 3.608, 10.541], [3.156, 1.862, 1.801], [10.058, 9.035, 6.693], [4.778, 7.863, 6.686], [6.856, 4.562, 1.742], [8.046, 7.394, 5.491], [7.001, 5.136, 9.829], [10.184, 5.825, 3.09], [9.967, 0.905, 2.989], [1.312, 9.429, 10.172], [2.685, 9.3, 7.553], [9.237, 3.351, 2.288], [1.745, 10.312, 2.434], [2.214, 3.981, 5.288], [4.579, 8.624, 3.575], [6.194, 10.343, 9.852], [4.621, 8.315, 9.338], [4.873, 5.677, 7.922], [3.152, 8.113, 1.291], [7.182, 8.238, 0.04]], "Zr": [[0.031, 7.865, 10.681], [5.887, 2.32, 5.571], [8.464, 10.31, 6.04], [7.474, 6.418, 0.872], [8.169, 3.896, 8.453], [4.959, 5.211, 9.916], [0.891, 5.356, 4.507], [8.321, 9.877, 9.837], [3.344, 0.264, 6.19], [8.94, 2.488, 4.14], [5.914, 9.208, 7.81], [3.626, 4.18, 7.013], [2.94, 3.05, 3.471], [2.659, 8.618, 3.326], [2.988, 6.06, 1.566], [5.846, 4.764, 3.517], [0.764, 2.46, 6.397], [2.814, 2.788, 10.615], [10.488, 4.649, 1.31]]}}, "structure_relaxed_by_dft": {"cubic_cell_side_angstrom": 10.713, "positions_angstrom": {"Hf": [[7.586, 2.754, 0.928], [8.556, 10.463, 2.192], [3.259, 7.434, 8.041], [1.178, 5.311, 8.802], [2.416, 10.583, 0.607], [5.53, 1.558, 9.15], [0.616, 10.674, 4.163], [10.218, 1.922, 9.863], [9.154, 7.044, 7.308], [0.731, 9.601, 8.078], [6.468, 8.501, 3.999], [9.433, 7.469, 4.019], [5.239, 8.746, 0.485], [5.293, 0.945, 2.455], [6.214, 6.293, 6.424]], "O": [[3.543, 1.008, 9.878], [6.545, 9.806, 2.242], [6.534, 9.505, 5.757], [4.293, 3.359, 9.075], [6.427, 2.791, 7.485], [7.755, 7.273, 2.722], [9.387, 6.24, 0.486], [7.603, 1.272, 5.313], [7.289, 3.645, 4.504], [5.199, 6.621, 0.845], [4.751, 0.578, 4.52], [1.005, 3.877, 10.348], [3.88, 4.938, 3.1], [8.755, 0.893, 0.407], [5.904, 6.564, 4.44], [5.001, 0.334, 7.499], [1.767, 3.516, 7.913], [1.429, 4.132, 2.576], [9.875, 2.706, 7.975], [4.321, 10.35, 1.257], [9.486, 8.27, 9.101], [1.861, 1.55, 4.648], [3.028, 6.052, 9.665], [1.114, 6.266, 0.702], [10.449, 6.53, 5.634], [7.201, 7.584, 7.85], [10.049, 0.137, 8.981], [10.347, 3.624, 5.066], [0.257, 8.7, 3.678], [5.672, 2.023, 0.667], [1.075, 7.445, 8.623], [5.179, 4.484, 5.668], [9.929, 5.479, 8.436], [2.118, 6.675, 3.431], [7.866, 5.253, 6.988], [1.456, 0.699, 7.204], [1.149, 1.408, 0.131], [10.082, 0.96, 5.541], [8.511, 9.484, 4.019], [3.759, 4.355, 0.667], [2.281, 9.683, 5.003], [5.034, 2.788, 3.539], [7.36, 1.486, 2.6], [9.517, 9.175, 0.925], [2.338, 5.847, 7.073], [7.396, 2.297, 9.6], [7.748, 10.265, 7.894], [3.854, 2.275, 6.345], [9.2, 3.606, 10.53], [3.163, 1.857, 1.807], [10.055, 9.027, 6.664], [4.763, 7.852, 6.681], [6.832, 4.555, 1.732], [8.024, 7.398, 5.488], [6.998, 5.127, 9.823], [10.168, 5.83, 3.082], [9.956, 0.901, 2.995], [1.287, 9.424, 10.144], [2.689, 9.304, 7.549], [9.216, 3.345, 2.29], [1.744, 10.327, 2.449], [2.217, 3.978, 5.295], [4.572, 8.575, 3.495], [6.198, 10.331, 9.846], [4.609, 8.322, 9.338], [4.867, 5.68, 7.927], [3.09, 8.153, 1.25], [7.178, 8.219, 0.023]], "Zr": [[0.034, 7.848, 10.66], [5.879, 2.316, 5.576], [8.448, 10.286, 6.021], [7.469, 6.411, 0.866], [8.171, 3.902, 8.453], [4.951, 5.192, 9.911], [0.889, 5.344, 4.503], [8.318, 9.88, 9.817], [3.339, 0.257, 6.18], [8.919, 2.477, 4.141], [5.902, 9.201, 7.804], [3.625, 4.172, 7.005], [2.934, 3.034, 3.479], [2.633, 8.608, 3.319], [2.996, 6.074, 1.544], [5.833, 4.766, 3.515], [0.751, 2.467, 6.411], [2.818, 2.753, 10.606], [10.476, 4.636, 1.315]]}}, "run_times": ["melt and quench on the learned potential PET-MAD-S 1.6, 6 runs (102 atoms): 4,083 to 8,525 s each on 4 vCPUs (AMD EPYC, Intel Xeon).", "r²SCAN+rVV10 relaxation in VASP, 6 runs (102 atoms): 311 to 1,304 s each on 16 vCPUs (AMD EPYC, Intel Xeon).", "r²SCAN response to a field in VASP, 4 runs (102 atoms): 1,304 to 2,703 s each on 16 vCPUs (AMD EPYC, Intel Xeon).", "r²SCAN+rVV10 force constants in VASP, 4 runs (102 atoms): 494 to 635 s each on 16 vCPUs (AMD EPYC, Intel Xeon).", "r²SCAN+rVV10 elastic constants in VASP, 5 runs (102 atoms): 901 to 1,214 s each on 16 vCPUs (AMD EPYC, Intel Xeon).", "HSE06 levels in VASP, 4 runs (102 atoms): 177 to 217 s each on 16 vCPUs (AMD EPYC, Intel Xeon).", "r²SCAN optical spectrum in VASP, 4 runs (102 atoms): 683 to 1,118 s each on 16 vCPUs (AMD EPYC, Intel Xeon).", "r²SCAN+rVV10 elastic constants in VASP, with no result: 856 s on 16 vCPUs (AMD EPYC)."]}